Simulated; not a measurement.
{"formula": "Sc8Zn", "space_group": "I4/mmm", "property": "magnetic ground state among collinear orders", "method": {"name": "r²SCAN", "program": "dft", "known_error": "On metals with no moment on V to Ni or in an f shell in our tests, it told rightly whether a magnet has a net moment or is an antiferromagnet in 4 of 7, gave moments to 7 of 18 that have no magnetic order, and made weak magnets' moments several times too large. Its competing phases and elements may have used any of our builds. Put on one zero, their energies agreed within 0.13 meV per atom in nine of ten, but about one magnetic run in fifty ended in another state."}, "notes": ["The moments are spins alone, and a site's is that within a sphere whose radius is about 0.4 of its atom's shortest bond.", "A label such as Sc1 counts that element's sites, in the structure's order.", "The polarisation is averaged over about 0.1 eV.", "r²SCAN can give a metal moments that are too large, or that the real one lacks, and can choose the wrong order."], "caution": "Some of these results are doubtful; see the notes after them.", "values": {"magnetic_order": "ferrimagnetic", "kind_of_order_is_decided_in_this_method": false, "net_moment_μB_per_formula_unit": 2.85, "magnetisation_T": 0.16, "site_moments_μB": {"Sc1": 0.37, "Sc2": [0.55, -0.34]}, "spin_polarisation_at_fermi_level_percent": 26, "list_of_orders": [{"order": "parallel spins", "energy_meV_per_magnetic_atom": 0}, {"order": "spins opposed in 1/4 of the Sc1–Sc1 pairs at 3.15 Å, 1/6 of the Sc1–Sc2 pairs at 3.19 Å, none of the Sc2–Sc2 pairs at 3.24 Å and none at 4.57 Å (0.3 to 0.5 μB on only 7/8 of the Sc)", "energy_meV_per_magnetic_atom": 2.1}, {"order": "parallel spins (0.5 μB on only half of the Sc)", "energy_meV_per_magnetic_atom": 2.1}, {"order": "spins opposed in all of the Sc1–Sc1 pairs at 3.15 Å (0.3 μB on only half of the Sc)", "energy_meV_per_magnetic_atom": 13.1}]}, "structure": {"cell": {"a": 9.68, "c": 4.543}, "sites": [["Sc", "8h", 0.3394, 0.3394, 0], ["Sc", "8i", 0.3296, 0, 0], ["Zn", "2a", 0, 0, 0]], "relaxed_in": "r²SCAN", "starting_structure": "a calculated one from the Alexandria database"}, "ground_state": {"method": "r²SCAN", "program": "dft", "energy_above_hull_meV_per_atom": 124}, "notes_on_the_results": {"notes": ["By their coarse meshes of k-points, the list's energies can be several meV off.", "The magnetic order is undecided, since the lowest states are too close to rank with confidence. One of them has a net moment of 3.4 μB per formula unit, and the values are for another. Spins are parallel out to 3.11 Å, and opposed in half of the Sc1–Sc2 pairs at 3.20 Å and in none of the Sc2–Sc2 pairs at 3.26 Å.", "This is the lowest state found from 33 collinear starts. The list's distances and energies, per Sc, are from rougher runs with fewer k-points, on the structure relaxed from parallel spins. The order that ends lowest has none of Sc1–Sc1 at 3.15 Å, half of Sc1–Sc2 at 3.19 Å, none of Sc2–Sc2 at 3.24 Å and all at 4.57 Å opposed. With the two compared states relaxed and with the full k-points, this state lies 2.2 meV per Sc below parallel spins. The list leaves out further states, from +3.9 up.", "In its magnetic order, a distortion shifts atoms by up to 0.01 Å, which is averaged out in the structure that is given."]}}